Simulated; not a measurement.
{"formula": "KNaAmF6", "space_group": "P-1", "property": "relaxed structure and formation energy", "method": {"name": "r²SCAN", "program": "dft", "known_error": "On compounds of Pa to Cm in our tests, with or without rVV10, it missed over 50 measured formation enthalpies by 0.07 to 0.08 eV per atom and 147 volumes by 2.2% on average."}, "notes": ["DFT took every step of the relaxation. No distortion of lower symmetry was looked for, except any that an order of spins or orbitals brings, so the crystal may be unstable against one.", "The values with spin–orbit coupling rest on a further run, with no atom moved and the spins started along c. All the others leave it out. With Pa to Cm we haven't tested the coupling's effect on the formation energy against measurement, and it can differ much between functionals and between programs.", "The hull is built from a list of measured and predicted phases of these elements, in the same method. Most of those were relaxed by a learned potential and then loosely by DFT, which in a few left the potential's cell as it was.", "In our tests the cohesive energies of Th to Cm missed by up to 1 eV per atom.", "The density takes Am's mass number as 243.", "A label such as F1 counts that element's sites, in the structure's order.", "Nearly all the compounds of Am from which the hull is built are copies of like elements' compounds, so a missing competing phase is likelier than usual.", "A partly filled 5f shell has several states in r²SCAN, and a calculation can end in one that is up to 0.1 eV per atom above the lowest, with another gap and another ranking of the magnetic orders. An order of the 5f electrons can distort a crystal far more here than it really does: in our tests it strained a cubic one by 3.5%. In our tests against measurement, r²SCAN bound trivalent americium too weakly, by about 0.8 eV for each Am atom, and tetravalent by 0.4. So it can make americium divalent where it really isn't.", "The moments on americium are the spins alone, without the orbital moment, which opposes the spin and is usually as large or larger. The real moments on americium, and their order, may be quite different, or they may vanish.", "Americium has no stable isotope, so this crystal is radioactive.", "r²SCAN can choose the wrong magnetic order, or give one to a crystal that really has none."], "caution": "Some of these results are doubtful; see the notes after them.", "values": {"formation_energy_eV_per_atom": -3.366, "energy_above_hull_meV_per_atom": 10, "cohesive_energy_eV_per_atom": 4.42, "band_gap_eV": 0.78, "gap_is_direct": false, "least_direct_gap_eV": 0.79, "density_g_per_cm3": 5.46, "volume_Å3_per_atom": 14.16, "magnetic_order": "ferromagnetic", "kind_of_order_is_decided_in_this_method": false, "net_moment_μB_per_formula_unit": 5.0, "formation_energy_with_spin_orbit_eV_per_atom": -3.416, "band_gap_with_spin_orbit_eV": 0.72, "dimensions_of_bonding": 3, "is_polar": false, "nearest_neighbours_Å": {"Am–F": 2.19, "Na–F": 2.22, "K–F": 2.63}, "neighbours": {"K": "9 F at 2.63 to 2.91 Å", "Na": "6 F at 2.22 to 2.46 Å", "Am": "9 F at 2.19 to 2.46 Å", "F1, F3 and F6": "2 Am at 2.29 to 2.46 Å, 1 Na at 2.38 to 2.46 Å and 1 K at 2.69 to 2.91 Å", "F2, F4 and F5": "1 Am at 2.19 to 2.22 Å, 1 Na at 2.22 to 2.26 Å and 2 K at 2.63 to 2.78 Å"}, "shortest_distances_of_other_pairs_Å": {"Na–Na": 3.37, "Na–Am": 3.6, "K–Am": 3.78, "K–Na": 3.78, "K–K": 3.9, "Am–Am": 3.96}, "lowest_mixture_of_other_formulas": [{"formula": "K2AmF6", "space_group": "Immm", "share_of_atoms": 0.5, "formation_energy_eV_per_atom": -3.422, "structure_is_by_analogy": true}, {"formula": "Na2AmF6", "space_group": "P-3", "share_of_atoms": 0.5, "formation_energy_eV_per_atom": -3.33, "structure_is_by_analogy": true}], "energy_above_that_mixture_meV_per_atom": 10}, "structure": {"cell": {"a": 6.134, "b": 6.2, "c": 7.707, "alpha": 89.42, "beta": 89.68, "gamma": 60.43}, "sites": [["K", "2i", 0.1705, 0.1595, 0.3892], ["Na", "2i", 0.4935, 0.5073, 0.7817], ["Am", "2i", 0.1617, 0.1773, 0.8788], ["F", "2i", 0.0857, 0.8236, 0.8982], ["F", "2i", 0.1225, 0.7636, 0.3173], ["F", "2i", 0.1822, 0.4301, 0.0978], ["F", "2i", 0.236, 0.3783, 0.673], ["F", "2i", 0.3911, 0.8854, 0.6889], ["F", "2i", 0.4372, 0.8697, 0.087]], "relaxed_in": "r²SCAN", "before_relaxation": {"source": "a guess, made by putting other elements into another crystal's structure, with its cell estimated from like compounds, by learned potentials and a fit to DFT's volumes", "space_group": "P-3", "cell": {"a": 6.146, "c": 7.734}, "sites": [["K", "2d", "1/3", "2/3", 0.112], ["Na", "2c", 0, 0, 0.2789], ["Am", "2d", "1/3", "2/3", 0.6226], ["F", "6g", 0.0765, 0.3898, 0.4033], ["F", "6g", 0.1118, 0.3832, 0.821]]}}, "notes_on_the_results": {"notes": ["The crystal's relaxation began in space group P-3 with 18 atoms in the primitive cell, and didn't keep that symmetry.", "Through its 6 F, Na shares edges with 3 Am, and corners with 3 Am. Through its 9 F, Am shares edges with 3 Na and 3 Am, and corners with 3 Na. That count leaves out K.", "The formation energy is relative to bcc K, bcc Na, distorted double hcp Am (antiferromagnetic in r²SCAN, unlike the real metal) and F₂ molecules.", "No other structure of this formula was found to lie lower.", "The magnetic order is undecided, since the lowest states are too close to rank with confidence.", "The starting structure's symmetry leaves electrons in a partly filled degenerate level, so strains that split it were tried too, and led to this state.", "Spin–orbit coupling, which the search of orders leaves out, splits an f shell's levels by itself, so the real crystal may gain nothing by distorting.", "The band gap is indirect, from the zone-boundary point k = (0.5, 0.5, 0.5) to the zone-boundary point k = (0.5, 0.5, 0). Both edges of the gap belong to the majority spin. The least direct gap within one spin lies at a point near k = (0.44, 0.38, 0.33). r²SCAN puts the filled 5f levels of americium too high and the empty ones too low, so the real gap may be much wider than r²SCAN's, as it was by 1.5 to 2 eV in our tests of three dioxides. Here k is in the reciprocal axes of the conventional cell."]}, "run_times": {"relaxation_and_ground_state": ["r²SCAN single point, 4 runs (18 atoms, spin-polarised): from 40 s (36 k-points) to 2.6 min (81 k-points, light settings) on 4 vCPUs (Intel Xeon), summing to 5.2 min.", "r²SCAN single point, 29 runs (spin-polarised): from 8 s (18 atoms, 96 k-points, light settings) to 9.9 min (72 atoms, 48 k-points) on 16 vCPUs, summing to 71 min.", "r²SCAN relaxation, 4 runs (spin-polarised): from 1.9 min (18 atoms, 144 k-points, 7 steps) to 14 min (36 atoms, 36 k-points, 8 steps) on 16 vCPUs (Intel Xeon), summing to 34 min.", "r²SCAN relaxation, 2 runs (spin-polarised): 41 min (36 atoms, 45 k-points, 10 steps) and 51 min (72 atoms, 24 k-points, 8 steps) on 32 vCPUs (Intel Xeon).", "r²SCAN relaxation, with its SCF unconverged, 2 runs (spin-polarised): 2.5 min (36 atoms, 45 k-points) and 15 min (72 atoms, 24 k-points) on 16 vCPUs.", "r²SCAN single point with band energies, 3 runs (18 atoms, spin-polarised): from 42 s (168 k-points, bands at 60 k-points) to 2.3 min (168 k-points, bands at 305 k-points) on 16 vCPUs, summing to 4.1 min.", "r²SCAN+SOC single point with band energies (18 atoms, 48 k-points, bands at 20 k-points): 4.3 min on 16 vCPUs (Intel Xeon).", "Together these used 84 vCPU-hours."]}}